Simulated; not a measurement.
{"formula": "RhPd4Pt4", "space_group": "I4/mmm", "property": "orbital make-up of the electronic states", "method": {"name": "r²SCAN, with Löwdin's projections of the states", "program": "our DFT code", "known_error": "In our tests on 61 crystals, our DFT code and VASP agreed within 0.05 eV on a centre and 1 point on a share nine times in ten, but another choice of orbitals often changes a share by 10 to 60% of itself, and typically moves a centre by 0.1 eV, or by 0.3 for an early metal's d and 0.7 for a metal's p."}, "notes": ["Our DFT code projects the states on free atoms' orbitals, made orthogonal by Löwdin's method, and our own script averages over energy, so counts and shares are approximate.", "A shell's centre is the mean energy of the middle 80% of its filled states, over all its element's atoms, and its marks are the means around their 10% and 90% points. Its count includes its share of the bonds, so a formally empty shell has one too.", "Energies are from the Fermi level, and states are counted down to −12 eV. A shell may have gaps between its marks, so its centre is a mean and needn't be a level. Weight in a distant band can pull a mark far out, and the centre too.", "Densities of states are of both spins, and are converged to about 5%, except beside narrow peaks and in dips. Those at the Fermi level are averaged over about 0.1 eV, so beside a steep edge they take in its tail.", "The rest of the states lies in shells that aren't named, such as most elements' outer s, or in no orbital, as between the atoms. Most metals' empty p shells aren't projected on, so their neighbours' counts and shares take in part of that weight.", "These states are calculated without spin–orbit coupling, which would split Pt 5d.", "The remaining notes are on the crystal's structure and ground state.", "The magnetic orders were compared without spin–orbit coupling, which is strong on Rh, and can change which is lowest.", "r²SCAN can give a metal moments that are too large, or that the real one lacks, and can choose the wrong order."], "values": {"filled_shells": {"Rh 4d": {"electrons_per_atom": 8.1, "centre_eV": -2.71, "lower_mark_eV": -5.5, "upper_mark_eV": -0.4}, "Pd 4d": {"electrons_per_atom": 9.2, "centre_eV": -2.9, "lower_mark_eV": -5.3, "upper_mark_eV": -0.7}, "Pt 5d": {"electrons_per_atom": 8.9, "centre_eV": -3.29, "lower_mark_eV": -5.6, "upper_mark_eV": -0.6}}, "states_at_the_fermi_level_per_eV_per_atom": 1.19, "mean_states_per_eV_per_atom_in_ranges_from_the_fermi_level": {"−1.5 to 0 eV": 1.43, "−0.3 to 0 eV": 1.3, "0 to 0.3 eV": 1.25, "0 to 1.5 eV": 0.6}, "shares_at_the_fermi_level_percent": {"Pt 5d": 43, "Pd 4d": 33, "Rh 4d": 18, "the rest": 6}, "states_at_the_fermi_level_per_eV_per_atom_of_its_element": {"Rh 4d": 1.96, "Pd 4d": 0.89, "Pt 5d": 1.14}}, "structure": {"cell": {"a": 8.317, "c": 3.908}, "sites": [["Rh", "2a", 0, 0, 0], ["Pd", "8i", 0.3313, 0, 0], ["Pt", "8h", 0.3348, 0.3348, 0]], "relaxed_in": "r²SCAN", "starting_structure": "a calculated one from the Alexandria database"}, "ground_state": {"method": "r²SCAN", "program": "our DFT code", "energy_above_hull_meV_per_atom": 23, "magnetic_order": "ferromagnetic"}, "notes_on_the_results": {"notes": ["Within 1.5 eV of the Fermi level the density of states, per eV and atom and averaged over about 0.1 eV, is highest (1.68) at −0.45 eV. Within 1.5 eV of the Fermi level it is lowest (0.25) at the upper end of that range."]}, "run_times": {"this_property": ["Our DFT code, r²SCAN single point with density of states (9 atoms, 10×10×10 k-mesh, 19×19×19 k-mesh for the density of states, spin-polarised): 79 s on 16 vCPUs (AMD EPYC)."]}}